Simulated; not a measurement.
{"formula": "Ti2PdSn", "space_group": "I4/mmm", "property": "orbital make-up of the electronic states", "method": {"name": "r²SCAN, with Löwdin's projections of the states", "program": "our DFT code", "known_error": "In our tests on 61 crystals, our DFT code and VASP agreed within 0.05 eV on a centre and 1 point on a share nine times in ten, but another choice of orbitals often changes a share by 10 to 60% of itself, and typically moves a centre by 0.1 eV, or by 0.3 for an early metal's d and 0.7 for a metal's p."}, "notes": ["Our DFT code projects the states on free atoms' orbitals, made orthogonal by Löwdin's method, and our own script averages over energy, so counts and shares are approximate.", "A shell's centre is the mean energy of the middle 80% of its filled states, over all its element's atoms, and its marks are the means around their 10% and 90% points. Its count includes its share of the bonds, so a formally empty shell has one too.", "Energies are from the Fermi level, and states are counted down to −12 eV, or −17 for Ti 3d, Sn 5s and Sn 5p. A shell may have gaps between its marks, so its centre is a mean and needn't be a level. Weight in a distant band can pull a mark far out, and the centre too.", "Densities of states are of both spins, and are converged to about 5%, except beside narrow peaks and in dips. Those at the Fermi level are averaged over about 0.1 eV, so beside a steep edge they take in its tail.", "The rest of the states lies in shells that aren't named, such as most elements' outer s, or in no orbital, as between the atoms. Most metals' empty p shells aren't projected on, so their neighbours' counts and shares take in part of that weight.", "These states are calculated without spin–orbit coupling, which would split Sn 5p.", "The remaining notes are on the crystal's structure and ground state.", "r²SCAN can give a metal moments that are too large, or that the real one lacks, and can choose the wrong order."], "values": {"filled_shells": {"Ti 3d": {"electrons_per_atom": 2.9, "centre_eV": -1.59, "lower_mark_eV": -4.2, "upper_mark_eV": -0.3}, "Pd 4d": {"electrons_per_atom": 9.2, "centre_eV": -3.48, "lower_mark_eV": -4.6, "upper_mark_eV": -1.8}, "Sn 5s": {"electrons_per_atom": 1.4, "centre_eV": -8.17, "lower_mark_eV": -9.3, "upper_mark_eV": -3.2}, "Sn 5p": {"electrons_per_atom": 3.1, "centre_eV": -3.29, "lower_mark_eV": -5.3, "upper_mark_eV": -0.8}}, "states_at_the_fermi_level_per_eV_per_atom": 0.68, "mean_states_per_eV_per_atom_in_ranges_from_the_fermi_level": {"−1.5 to 0 eV": 0.84, "−0.3 to 0 eV": 0.73, "0 to 0.3 eV": 0.47, "0 to 1.5 eV": 0.84}, "shares_at_the_fermi_level_percent": {"Ti 3d": 74, "Pd 4d": 9, "Sn 5p": 9, "the rest": 8}, "states_at_the_fermi_level_per_eV_per_atom_of_its_element": {"Ti 3d": 1.0, "Pd 4d": 0.24, "Sn 5s": 0.01, "Sn 5p": 0.24}}, "structure": {"cell": {"a": 4.029, "c": 8.501}, "sites": [["Ti", "4d", 0, 0.5, 0.25], ["Pd", "2a", 0, 0, 0], ["Sn", "2b", 0, 0, 0.5]], "relaxed_in": "r²SCAN", "starting_structure": "a calculated one from the Alexandria database"}, "ground_state": {"method": "r²SCAN", "program": "our DFT code", "energy_above_hull_meV_per_atom": 5, "magnetic_order": "ferromagnetic"}, "notes_on_the_results": {"notes": ["Within 1.5 eV of the Fermi level the density of states, per eV and atom and averaged over about 0.1 eV, is highest (1.25) at +1.45 eV. Within 1.5 eV of the Fermi level it is lowest (0.36) at +0.30 eV."]}, "run_times": {"this_property": ["Our DFT code, r²SCAN single point with density of states (4 atoms, 10×10×10 k-mesh, 18×18×18 k-mesh for the density of states, spin-polarised): 21 s on 16 vCPUs (AMD EPYC)."]}}